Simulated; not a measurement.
{"formula": "SrMg5Sb4", "space_group": "P-3m1", "property": "orbital make-up of the electronic states", "method": {"name": "r²SCAN+rVV10, with Löwdin's projections of the states", "program": "our DFT code", "known_error": "In our tests on 61 crystals, our DFT code and VASP agreed within 0.05 eV on a centre and 1 point on a share nine times in ten, but another choice of orbitals often changes a share by 10 to 60% of itself, and typically moves a centre by 0.1 eV, or by 0.3 for an early metal's d and 0.7 for a metal's p."}, "notes": ["Our DFT code projects the states on free atoms' orbitals, made orthogonal by Löwdin's method, and our own script averages over energy, so counts and shares are approximate.", "A shell's centre is the mean energy of the middle 80% of its filled states, over all its element's atoms, and its marks are the means around their 10% and 90% points. Its count includes its share of the bonds, so a formally empty shell has one too.", "Energies are from the valence-band top, and states are counted down to −17 eV. A shell may have gaps between its marks, so its centre is a mean and needn't be a level. Weight in a distant band can pull a mark far out, and the centre too.", "The shares of the highest filled and the lowest empty state are means over any states that are degenerate with them. Those within 0.3 eV can differ, since a flatter band nearby can outweigh that state.", "The empty d shell of Sr is projected on for the shares, and not for the counts.", "The d shell of Sr is wide enough to take in part of the neighbours' states, so its weight in the filled states can be too high.", "These states are calculated without spin–orbit coupling, which would split Sb 5p.", "The remaining notes are on the crystal's structure and ground state.", "Without spin–orbit coupling, a narrow gap in r²SCAN+rVV10 of a compound of Sb, Te, Hg or Tl can be too wide as well as too narrow.", "With spin–orbit coupling a gap in r²SCAN+rVV10 is usually too narrow, so it needn't be nearer the real one than the gap without."], "caution": "Some of these results are doubtful; see the notes after them.", "values": {"filled_shells": {"Sb 5s": {"electrons_per_atom": 1.8, "centre_eV": -9.1, "lower_mark_eV": -9.7, "upper_mark_eV": -6.9}, "Sb 5p": {"electrons_per_atom": 5.0, "centre_eV": -2.15, "lower_mark_eV": -4.0, "upper_mark_eV": -0.9}}, "shares_within_0.3_eV_of_the_valence_band_top_percent": {"Sb 5p": 93, "Sr 4d": 2, "Sb 5s": 1, "the rest": 4}, "shares_within_0.3_eV_of_the_conduction_band_bottom_percent": {"Sr 4d": 10, "Sb 5p": 9, "Sb 5s": 4, "the rest": 77}, "shares_of_the_highest_filled_state_percent": {"Sb 5p": 96, "Sb 5s": 1, "the rest": 3}, "shares_of_the_lowest_empty_state_percent": {"Sr 4d": 16, "Sb 5p": 6, "Sb 5s": 4, "the rest": 75}}, "structure": {"cell": {"a": 4.63, "c": 15.051}, "sites": [["Sr", "1a", 0, 0, 0], ["Mg", "1b", 0, 0, 0.5], ["Mg", "2d", "1/3", "2/3", 0.1972], ["Mg", "2d", "1/3", "2/3", 0.6722], ["Sb", "2d", "1/3", "2/3", 0.3914], ["Sb", "2d", "1/3", "2/3", 0.8648]], "relaxed_in": "r²SCAN+rVV10", "starting_structure": "a calculated one, made by putting other elements into a structure from the Materials Project or the Crystallography Open Database and relaxing it with the learned potential PET-OMat"}, "ground_state": {"method": "r²SCAN+rVV10", "program": "our DFT code", "energy_above_hull_meV_per_atom": 8, "magnetic_order": "none"}, "notes_on_the_results": {"notes": ["The rest of the states lies in shells that aren't named, such as most elements' outer s, or in no orbital, as between the atoms. At the conduction-band bottom it is so large that the named shells are a poor description. Most metals' empty p shells aren't projected on, so their neighbours' counts and shares take in part of that weight."]}, "run_times": {"this_property": ["Our DFT code, r²SCAN+rVV10 single point with density of states, 2 runs (10 atoms, 147 k-points, 784-point k-mesh for the density of states): 14 to 15 s each on 16 vCPUs (AMD EPYC).", "Of these, the runs added for the analysis of the shells (methods run: r²SCAN+rVV10) used 3.7 vCPU-minutes.", "Of these, the runs added for the analysis of the band edges (methods run: r²SCAN+rVV10) used 4.0 vCPU-minutes.", "A calculation may also rest on runs that weren't added for it."]}}